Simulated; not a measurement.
{"material": "amorphous Si₂N₂O", "defect": "V in place of Si", "method": "These results are calculated by density functional theory, in the hybrid HSE06 unless a key names another functional. The film is modelled by 6 periodic cells, with no surface, which were chosen from 32 for a low energy, a wide gap and few dangling bonds. First the learned potential PET-MAD-S 1.6 quenched 1 from the melt at about 60 K/ps, with springs to keep hot anions from pairing; learned NEP potentials quenched 5 from the melt at about 4 K/ps and a chosen density, with springs against gas molecules, and the learned PET-MAD-S 1.6 annealed those. r²SCAN then aged each by keeping whichever of over 100 local disturbances lowered it, and r²SCAN+rVV10 relaxed it to zero stress. Plain r²SCAN then relaxed its atoms once more. Each site is a random Si atom of a cell. The film only relaxes about the defect, and isn't melted or annealed with it, so an impurity that was there during growth may be bonded otherwise. Our plane-wave PAW DFT code relaxed each charge at fixed volume and spin, first in r²SCAN (500 eV) from distorted starts and from the neighbouring charges' structures, and then in HSE06 (450 eV) from the best of those, at the k-point (¼, ¼, ¼), with Γ too for the band edges. Spin–orbit coupling and zero-point motion are left out. Charged cells have Kumagai and Oba's correction, and vertical levels that of Gake et al., both in our own code, with the film's dielectric constants from perturbation theory in r²SCAN, at Γ in one to three of its cells.", "known_error": "In our tests, mostly on vacancies, H and main-group guests in oxides and nitrides, a site's thermodynamic level in HSE06 moved by 0.05 eV in VASP at the same structures (root mean square), by 0.2 in a cell four times as large, and by 0.2 with 60% more starts, which moved a mean of six sites by 0.1. Most hardly moved, and a few by 1 eV or more. Those starts moved HSE06's vertical levels by 0.4 eV, and formation energies in both HSE06 and r²SCAN by 0.2, apart from two sites in Si₃N₄. Where we compared them, HSE06's gaps of such cells lay from about 1.5 eV under measured ones (SiO₂ and AlN) to about 1 over (Nb₂O₅), so whether a level near an edge is in a real film's gap isn't settled.", "check_against_measurements": "We found no measured level of an identified defect in an amorphous nitride. In HSE06, eleven vertical levels in amorphous oxides were 0.9 eV from measured absorption, photoemission and detrapping energies (root mean square), which misses our bar of 0.6, though an absorption also has the attraction that these leave out. The error in a change was 1.2 eV, against 2.1 for predicting none. HSE06's thermodynamic levels in two silicate glasses failed against redox potentials in melts: under 80% of pairs were in order, and changes were worse than predicting none. A melt compensates each charge and these cells don't, and the errors follow the defect's charge, by about 1 eV for each unit.", "definitions": "A level is the Fermi level at which two relaxed charges are equal in energy, whatever barrier lies between them. A vertical level keeps the atoms of its first charge, and has no attraction between electron and hole. Each method's edges are its own highest filled and lowest empty levels of the same cell with nothing added. They can be tail states, and they and the film's own traps can lie on the miscoordinated atoms that a fast quench leaves. U is the level at which a charge gains an electron less that at which it loses one. It is given only at sites where every carrier is on or beside the defect, and the spin on the V changes in both steps with no bond between anions made or broken, so its mean needn't be the difference of the mean levels. A carrier counts as spread if under about half of it lies in a sphere of 15 atoms' volume. So small a cell can't hold a shallow, hydrogen-like state. A state with no unpaired electron is spin-restricted. Each method has its own state of each charge, which is the lowest that it found, except that one with a spread carrier has to be 0.7 eV lower to count, and one with a carrier trapped elsewhere 0.5 eV. Charges that weren't tried can be lower, as the film itself can trap further carriers. A bond is any contact within 0.45 Å of the covalent radii's sum that no third atom bridges at over 80°. Formation energies have the Fermi level at the method's own valence edge, and exchange atoms with bcc V and Si. They leave out what the glass itself gained, where undoing the defect shows a gain. If the V held all the change, its formal valence would be the charge plus 4. An atom's spin or share is that in its Voronoi cell.", "charges_tried": ["+1", "0", "−1", "−2"], "site": "5 of 6", "place_angstrom": [8.93, 10.81, 2.35], "bonds_of_the_Si_that_was_there_in_r2scan": "N at 1.71, N at 1.73, N at 1.76, N at 1.94 Å", "the_host_cells_atoms_by_number_of_bonds_in_r2scan": {"N": {"2": 1, "3": 41, "4": 2}, "O": {"2": 22}, "Si": {"4": 43, "5": 1}}, "structure_before_relaxing_made_from_the_r2scan_host": {"lattice_angstrom": [[11.337, 0.254, -0.166], [0.25, 10.984, -0.148], [-0.163, -0.148, 10.613]], "positions_angstrom": {"N1": [8.77, 9.13, 2.86], "N2": [8.17, 6.69, 4.06], "N3": [2.21, 6.44, 2.21], "N4": [10.74, 3.15, 1.56], "N5": [10.92, 9.67, 0.27], "N6": [0.51, 2.91, 10.1], "N7": [9.17, 7.46, 9.51], "N8": [11.46, 5.09, 3.51], "N9": [9.17, 4.62, 10.14], "N10": [5.64, 9.97, 2.73], "N11": [2.77, 4.83, 10.33], "N12": [8.68, 7.69, 6.68], "N13": [3.48, 1.18, 2.65], "N14": [6.34, 8.63, 5.38], "N15": [10.79, 10.63, 2.88], "N16": [7.32, 0.22, 6.13], "N17": [9.13, 4.55, 5.44], "N18": [8.39, 0.29, 0.86], "N19": [7.36, 4.24, 8.06], "N20": [2.13, 9.41, 2.17], "N21": [6.39, 2.25, 1.66], "N22": [6.63, 4.73, 0.22], "N23": [3.69, 10.61, 0.24], "N24": [2.83, 3.4, 8.26], "N25": [6.66, 5.74, 5.85], "N26": [4.66, 9.15, 8.93], "N27": [-0.02, 8.02, 7.86], "N28": [7.24, 9.33, 8.19], "N29": [7.6, 2.59, 5.81], "N30": [10.2, 1.32, 5.37], "N31": [10.31, 1.21, 9.96], "N32": [4.44, 4.2, 2.03], "N33": [9.78, 2.94, 7.61], "N34": [3.45, 2.3, 0.21], "N35": [5.73, 0.41, 10.11], "N36": [-0.3, 5.66, 1.09], "N37": [4.19, 8.08, 0.94], "N38": [4.15, 10.43, 4.59], "N39": [1.0, 0.55, 1.45], "N40": [5.65, 1.64, 4.31], "N41": [7.08, 4.03, 3.27], "N42": [8.21, 1.09, 3.54], "N43": [3.41, 0.74, 8.56], "N44": [2.04, 3.66, 2.07], "O45": [8.64, 6.83, 1.38], "O46": [0.62, 1.98, 3.82], "O47": [2.84, 9.79, 6.75], "O48": [6.75, 6.8, 8.35], "O49": [4.02, 7.91, 3.65], "O50": [6.67, 9.06, 0.22], "O51": [5.06, 2.29, 6.97], "O52": [0.52, 1.46, 7.72], "O53": [2.27, 8.54, 9.3], "O54": [2.73, 1.44, 6.12], "O55": [5.36, 10.58, 6.89], "O56": [0.43, 7.13, 10.02], "O57": [11.25, 7.84, 2.88], "O58": [0.29, 3.57, 5.98], "O59": [11.05, 6.5, 5.73], "O60": [10.46, 8.98, 5.14], "O61": [1.41, 10.69, 4.75], "O62": [4.72, 5.31, 7.98], "O63": [9.66, 9.9, 8.8], "O64": [2.25, 6.2, 8.05], "O65": [7.69, 2.3, 9.94], "O66": [6.42, 7.59, 2.35], "Si67": [3.5, 2.73, 1.89], "Si68": [10.39, 7.86, 6.36], "Si69": [8.01, 7.57, 2.63], "Si70": [0.58, 3.35, 2.93], "Si71": [7.11, 1.43, 0.35], "Si72": [10.76, 5.04, 5.11], "Si73": [2.3, 3.22, 9.9], "Si74": [6.29, 5.47, 7.53], "Si75": [9.74, 10.73, 10.17], "Si76": [7.59, 3.95, 9.79], "Si77": [2.58, -0.01, 1.77], "Si78": [4.69, 0.44, 3.59], "Si79": [3.08, 7.94, 2.29], "Si80": [6.16, 4.05, 1.64], "Si81": [10.33, 8.99, 3.55], "Si82": [6.17, 1.63, 5.98], "Si83": [8.44, 3.68, 6.85], "Si84": [0.15, 1.75, 0.7], "Si85": [1.32, 7.36, 8.69], "Si86": [10.75, 4.36, 0.34], "Si87": [8.49, 1.17, 5.27], "Si88": [0.49, 6.15, 2.53], "Si89": [9.52, 6.41, 0.11], "Si90": [6.78, 9.85, 6.6], "Si91": [10.94, 2.48, 6.42], "Si92": [6.19, 9.74, 9.46], "Si93": [2.82, 10.85, 5.51], "Si94": [10.83, 2.22, 8.73], "Si95": [7.42, 7.27, 5.51], "Si96": [6.92, 2.29, 3.3], "Si97": [4.01, 0.77, 10.15], "Si98": [7.69, 5.04, 4.53], "Si99": [-0.05, 0.58, 4.32], "Si100": [3.54, 8.89, 10.19], "Si101": [3.5, 2.04, 7.45], "Si102": [8.02, 7.8, 8.29], "Si103": [5.09, 9.05, 4.19], "Si104": [0.59, 9.96, 1.65], "Si105": [10.56, 8.5, 9.36], "Si106": [3.0, 5.06, 1.48], "Si107": [4.04, 10.19, 7.76], "Si108": [3.27, 5.05, 8.63], "Si109": [5.71, 8.76, 1.49], "V110": [8.93, 10.81, 2.35]}}, "gap_in_hse06_ev": 4.71, "gap_in_r2scan_ev": 3.81, "levels": [{"charges": "+1/0", "above_valence_edge_in_hse06_ev": 0.29, "below_conduction_edge_in_hse06_ev": 4.42, "above_valence_edge_in_r2scan_ev": -0.43, "notes_on_hse06": ["Here a carrier lies mainly on the film's atoms beyond the defect's first neighbours at charge +1, in a trap that the film has anyway or that the defect made."]}, {"charges": "0/−1", "above_valence_edge_in_hse06_ev": 1.4, "below_conduction_edge_in_hse06_ev": 3.31, "above_valence_edge_in_r2scan_ev": 1.16}, {"charges": "−1/−2", "above_valence_edge_in_hse06_ev": 3.28, "below_conduction_edge_in_hse06_ev": 1.43, "above_valence_edge_in_r2scan_ev": 2.39}], "vertical_levels": [{"from_charge": "0", "to_charge": "−1", "above_valence_edge_in_hse06_ev": 2.36, "below_conduction_edge_in_hse06_ev": 2.35}, {"from_charge": "−1", "to_charge": "0", "above_valence_edge_in_hse06_ev": 0.51, "below_conduction_edge_in_hse06_ev": 4.2}, {"from_charge": "−1", "to_charge": "−2", "above_valence_edge_in_hse06_ev": 4.69, "below_conduction_edge_in_hse06_ev": 0.02}, {"from_charge": "−2", "to_charge": "−1", "above_valence_edge_in_hse06_ev": 1.14, "below_conduction_edge_in_hse06_ev": 3.57}], "u_by_charge_in_hse06_ev": {"−1": 1.88}, "states_in_hse06": [{"charge": "+1", "unpaired_electrons": 2, "carriers": "some trapped elsewhere in the film", "lowest_of_the_charges_tried_at_fermi_levels": "below 0.29 eV", "formation_energy_in_r2scan_ev": 1.08, "correction_included_in_hse06_ev": 0.36, "bonds_of_the_added_V": "N at 1.79, N at 1.83, N at 1.91, N at 2.07 Å", "atoms_with_most_spin": [{"atom": "V110", "spin": 1.05}, {"atom": "N22", "spin": 0.84, "from_the_added_atom_angstrom": 5.7, "bonds": "Si at 1.74, Si at 1.75 Å"}], "other_minima": [{"uncorrected_energy_over_this_in_hse06_ev": 0.64, "unpaired_electrons": 0, "carriers": "on or beside the defect"}], "unpaired_electrons_tried_in_either_method": [0, 2], "starts": {"HSE06": 2, "r²SCAN": 15}, "largest_force_ev_per_angstrom": 0.023, "relaxed_positions_of_atoms_that_moved_over_0.15_angstrom": {"N18": [8.32, 0.3, 0.68]}}, {"charge": "0", "unpaired_electrons": 1, "carriers": "on or beside the defect", "lowest_of_the_charges_tried_at_fermi_levels": "above 0.29 eV and below 1.40 eV", "formation_energy_in_r2scan_ev": 0.65, "bonds_of_the_added_V": "N at 1.79, N at 1.83, N at 1.91, N at 2.08 Å", "atoms_with_most_spin": [{"atom": "V110", "spin": 1.05}], "unpaired_electrons_tried_in_either_method": [1], "starts": {"HSE06": 1, "r²SCAN": 13}, "largest_force_ev_per_angstrom": 0.017, "relaxed_positions_of_atoms_that_moved_over_0.15_angstrom": {"N18": [8.33, 0.3, 0.68]}}, {"charge": "−1", "unpaired_electrons": 2, "carriers": "on or beside the defect", "lowest_of_the_charges_tried_at_fermi_levels": "above 1.40 eV and below 3.28 eV", "formation_energy_in_r2scan_ev": 1.8, "correction_included_in_hse06_ev": 0.18, "bonds_of_the_added_V": "N at 1.92, N at 1.92, N at 1.93, N at 2.17 Å", "atoms_with_most_spin": [{"atom": "V110", "spin": 1.87}], "unpaired_electrons_tried_in_either_method": [0, 2], "starts": {"HSE06": 1, "r²SCAN": 15}, "largest_force_ev_per_angstrom": 0.039, "relaxed_positions_of_atoms_that_moved_over_0.15_angstrom": {"N1": [8.79, 8.95, 2.95], "N18": [8.31, 0.3, 0.59], "N42": [8.24, 1.28, 3.57], "V110": [8.79, 10.76, 2.28]}}, {"charge": "−2", "unpaired_electrons": 1, "carriers": "on or beside the defect", "lowest_of_the_charges_tried_at_fermi_levels": "above 3.28 eV", "formation_energy_in_r2scan_ev": 4.19, "correction_included_in_hse06_ev": 0.72, "bonds_of_the_added_V": "N at 1.90, N at 1.92, N at 2.02, N at 2.10, N at 2.69, Si at 2.77 Å", "atoms_with_most_spin": [{"atom": "V110", "spin": 1.27}, {"atom": "Si84", "spin": -0.18, "from_the_added_atom_angstrom": 2.8, "bonds": "N at 1.69, N at 1.71, N at 1.73, V at 2.77 Å"}], "other_minima": [{"uncorrected_energy_over_this_in_hse06_ev": 0.38, "unpaired_electrons": 3}], "unpaired_electrons_tried_in_either_method": [1, 3], "starts": {"HSE06": 2, "r²SCAN": 21}, "largest_force_ev_per_angstrom": 0.054, "relaxed_positions_of_atoms_that_moved_over_0.15_angstrom": {"N5": [10.78, 9.69, 0.34], "N6": [0.45, 3.22, 9.9], "N15": [10.95, 10.48, 3.05], "N18": [8.19, 0.26, 0.51], "N39": [0.87, 0.51, 1.54], "O65": [7.57, 2.38, 9.83], "Si71": [7.02, 1.48, 0.22], "Si84": [-0.59, 1.34, 1.26], "V110": [9.12, 10.88, 2.09]}}]}